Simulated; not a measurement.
{"material": "Ru(0001) on SrMoO₄(001) (scheelite structure)", "family": "metal films on oxides and halides", "design": {"metal": "Ru(0001)", "substrate": "SrMoO4(001)"}, "interface": "Ru(0001) on SrMoO₄(001) (scheelite structure)", "metal_structure": "hcp", "model": "A clean film on a clean face, at 0 K. It is strained to a common cell with at least six of its atoms to a layer, and never to a smaller one or a multiple of that, even where the two lattices match, so it usually meets the face at many different sites. The work of adhesion is the work to part them, or twice the metal's surface energy if that is less. The contact angle follows from it by the Young–Dupré equation.", "method": "r²SCAN+rVV10 with PAW at 450 eV, in the DFT code. The learned potential PET-MAD searched for the face's reconstruction and the film's placing, and DFT relaxed the lowest that it found, with the ceramic's lower half held and the film's outer layers rigid. There is no dipole correction. Each material's crystal and surface energy, and an insulator's band edges, were calculated once beforehand, and aren't among this design's timed runs.", "check_against_measurements": {"summary": "The work of adhesion was compared with published wetting, mostly read at second hand (Harding 1970, Ogino 1973, Li 1992, Gladkikh 2015, and others). Nearly all is of liquid drops, whose works were divided by 0.78, the median ratio of the liquids' measured tensions to the calculated surface energies. On 46 pairs, changes were 0.73 J/m² off, against 0.84 for predicting none, but changes of substrate alone were no better than predicting none, and Fe, Co and Ni on silica came out about 1 J/m² too low. So the least change is supported only for a change of metal. A single contact angle, fitted to all pairs, does better, at 0.60. Pairs that reacted in the laboratory were left out, though some are allowed here, such as Ti on MgO. The angle was not scored, and the height and the barrier are unchecked. Three pairs that were found later, on Y₂O₃ and BaTiO₃, were missed by 0.4 to 0.6 J/m², and leave those figures nearly as they are. Only 16 of the listed crystals were compared, so the rest are unchecked, as are films of Sb, Bi and compounds.", "properties": {"work of adhesion": {"bar": "missed, with an error in a change of 0.73 J/m² where at most 0.45 was allowed, and 73% of signs right where 80% were needed", "least_change_taken_as_resolved": "0.8 J/m²"}}, "failed": {"a work of adhesion's change between two substrates": "an error in a change of 0.68 J/m², against a bar of 0.45 and 0.60 for predicting no change"}}, "warnings": ["There is no Hubbard U, and no spin unless the metal is a magnet, so electrons that pass to the oxide's cations are poorly described."], "work_of_adhesion_J_per_m2": 1.0, "work_to_part_J_per_m2": 1.0, "work_to_part_before_sides_relax_J_per_m2": 1.53, "work_to_part_by_PET_MAD_J_per_m2": 0.61, "given_back_as_sides_relax_J_per_m2": {"film": 0.09, "ceramic": 0.43}, "contact_angle_degrees": 134, "metal_surface_energy_J_per_m2": 3.24, "ceramic_surface_energy_mean_of_both_faces_J_per_m2": 0.67, "first_layer_above_highest_ceramic_atom_angstrom": 1.86, "first_layer_to_nearest_ceramic_atom": {"Ru–O": {"least_angstrom": 2.06, "mean_angstrom": 2.67, "film_atoms": 14, "film_atoms_near_the_least": 7, "near_means_within_angstrom": 0.35}, "Ru–Sr": {"least_angstrom": 3.11, "mean_angstrom": 3.72, "film_atoms": 14, "film_atoms_near_the_least": 3, "near_means_within_angstrom": 0.35}, "Ru–Mo": {"least_angstrom": 2.82, "mean_angstrom": 3.53, "film_atoms": 14, "film_atoms_near_the_least": 3, "near_means_within_angstrom": 0.35}}, "in_the_top_angstrom_of_a_cell_of_the_bare_face": "2 O, 1 Sr and 1 Mo", "area_angstrom2": 87.0, "film_principal_strains": [0.036, -0.047], "angle_as_laid_between_film_shortest_in_plane_bond_and_face_shortest_repeat_degrees": 0.0, "k_mesh": [5, 2, 1], "electron_barrier_with_HSE06_edges_eV": 1.16, "ceramic_HSE06_gap_on_its_mesh_eV": 5.23, "barrier_range_over_the_middle_atoms_eV": 0.45, "barrier_definition": "The bulk's HSE06 conduction edge, lined up on the electrostatic potential at the slab's middle atoms, less the slab's r²SCAN+rVV10 Fermi level. The range is the span of those atoms' line-ups. That span is between single sites of a thin, relaxed slab, and isn't the mean's error. In 173 test designs the innermost atoms alone moved the mean by at most about 0.25 eV.", "bulk_HSE06_and_r2SCAN_edges_seconds_on_16_CPUs": 236, "crystals": ["SrMoO₄ is indexed in I41/a, with a = 5.385 Å, c = 11.894 Å, as DFT relaxed it. It started from the Crystallography Open Database's entry 4001303, which PET-MAD relaxed first."], "structure_relaxed_by_PET_MAD": {"cell_angstrom": [[5.385, 0.0, 0.0], [0.0, 16.154, 0.0], [0.0, 0.0, 30.369]], "elements": ["O", "O", "O", "O", "O", "O", "Sr", "Sr", "Sr", "Mo", "Mo", "Mo", "O", "O", "O", "O", "O", "O", "O", "O", "O", "O", "O", "O", "Sr", "Sr", "Sr", "Mo", "Mo", "Mo", "O", "O", "O", "O", "O", "O", "O", "O", "O", "O", "O", "O", "Sr", "Sr", "Sr", "Mo", "Mo", "Mo", "O", "O", "O", "O", "O", "O", "O", "O", "O", "O", "O", "O", "Sr", "Sr", "Sr", "Mo", "Mo", "Mo", "O", "O", "O", "O", "O", "O", "Ru", "Ru", "Ru", "Ru", "Ru", "Ru", "Ru", "Ru", "Ru", "Ru", "Ru", "Ru", "Ru", "Ru", "Ru", "Ru", "Ru", "Ru", "Ru", "Ru", "Ru", "Ru", "Ru", "Ru", "Ru", "Ru", "Ru", "Ru", "Ru", "Ru", "Ru", "Ru", "Ru", "Ru", "Ru", "Ru", "Ru", "Ru", "Ru", "Ru", "Ru", "Ru", "Ru", "Ru", "Ru", "Ru", "Ru", "Ru", "Ru", "Ru", "Ru", "Ru", "Ru", "Ru", "Ru", "Ru"], "positions_angstrom": [[0.824, 3.875, 5.501], [0.824, 9.26, 5.501], [0.824, 14.645, 5.501], [4.562, 1.513, 5.5], [4.562, 6.898, 5.5], [4.562, 12.282, 5.5], [2.694, 5.385, 6.461], [2.694, 10.77, 6.461], [2.694, 0.0, 6.461], [0.002, 2.693, 6.497], [0.002, 8.078, 6.497], [0.002, 13.463, 6.497], [4.092, 3.539, 7.417], [4.092, 8.924, 7.417], [4.092, 14.309, 7.417], [1.297, 1.846, 7.415], [1.297, 7.231, 7.415], [1.297, 12.615, 7.415], [4.119, 0.786, 8.418], [4.119, 6.171, 8.418], [4.119, 11.555, 8.418], [1.269, 4.599, 8.419], [1.269, 9.984, 8.419], [1.269, 15.368, 8.419], [2.693, 2.692, 9.389], [2.693, 8.077, 9.389], [2.693, 13.461, 9.389], [0.001, 16.154, 9.388], [0.001, 5.384, 9.388], [0.001, 10.769, 9.388], [4.629, 4.112, 10.367], [4.629, 9.497, 10.367], [4.629, 14.882, 10.367], [0.756, 1.272, 10.367], [0.756, 6.657, 10.367], [0.756, 12.041, 10.367], [3.474, 1.24, 11.423], [3.424, 6.696, 11.549], [3.437, 12.048, 11.446], [1.96, 4.095, 11.463], [1.929, 9.479, 11.485], [1.92, 14.915, 11.431], [0.004, 2.707, 12.328], [0.006, 8.076, 12.397], [0.009, 13.441, 12.321], [2.704, 16.153, 12.411], [2.655, 5.384, 12.454], [2.715, 10.76, 12.419], [1.465, 0.838, 13.399], [1.347, 6.106, 13.414], [1.466, 11.517, 13.445], [3.912, 4.644, 13.481], [3.997, 9.982, 13.373], [3.947, 15.306, 13.383], [1.367, 3.432, 14.515], [1.298, 8.719, 14.653], [1.416, 14.309, 14.299], [3.99, 1.812, 14.254], [3.972, 7.461, 14.965], [4.012, 12.659, 14.426], [0.009, -0.019, 15.294], [-0.034, 5.375, 15.429], [-0.007, 10.77, 15.373], [2.714, 2.538, 15.264], [2.588, 8.236, 15.771], [2.698, 13.526, 15.258], [2.05, 1.224, 16.284], [1.82, 6.71, 16.614], [1.816, 12.401, 16.322], [3.628, 3.645, 16.326], [3.2, 9.871, 16.34], [3.469, 14.775, 16.278], [4.989, 17.144, 18.535], [7.658, 17.152, 18.429], [6.538, 19.487, 18.527], [5.351, 21.749, 18.587], [9.275, 19.486, 18.435], [8.064, 21.771, 18.509], [7.011, 24.085, 18.326], [5.775, 26.334, 18.553], [9.721, 24.072, 18.519], [8.516, 26.339, 18.44], [7.3, 28.657, 18.444], [6.148, 30.993, 18.527], [10.039, 28.668, 18.526], [8.886, 30.988, 18.421], [6.357, 16.382, 20.574], [9.008, 16.36, 20.538], [7.908, 18.677, 20.549], [6.735, 20.988, 20.609], [5.199, 18.7, 20.58], [9.39, 20.971, 20.564], [8.277, 23.314, 20.561], [7.134, 25.602, 20.566], [5.612, 23.325, 20.626], [9.804, 25.609, 20.59], [8.648, 27.906, 20.543], [7.519, 30.215, 20.544], [5.985, 27.927, 20.582], [10.19, 30.234, 20.575], [5.039, 17.151, 22.742], [7.732, 17.151, 22.742], [6.578, 19.458, 22.742], [5.424, 21.766, 22.742], [9.27, 19.458, 22.742], [8.116, 21.766, 22.742], [6.962, 24.074, 22.742], [5.809, 26.382, 22.742], [9.655, 24.074, 22.742], [8.501, 26.382, 22.742], [7.347, 28.689, 22.742], [6.193, 30.997, 22.742], [10.04, 28.689, 22.742], [8.886, 30.997, 22.742], [6.322, 16.382, 24.869], [9.014, 16.382, 24.869], [7.86, 18.689, 24.869], [6.706, 20.997, 24.869], [5.168, 18.689, 24.869], [9.398, 20.997, 24.869], [8.245, 23.305, 24.869], [7.091, 25.612, 24.869], [5.552, 23.305, 24.869], [9.783, 25.612, 24.869], [8.629, 27.92, 24.869], [7.475, 30.228, 24.869], [5.937, 27.92, 24.869], [10.168, 30.228, 24.869]]}, "structure_relaxed_by_DFT": {"cell_angstrom": [[5.385, 0.0, 0.0], [0.0, 16.154, 0.0], [0.0, 0.0, 30.369]], "elements": ["O", "O", "O", "O", "O", "O", "Sr", "Sr", "Sr", "Mo", "Mo", "Mo", "O", "O", "O", "O", "O", "O", "O", "O", "O", "O", "O", "O", "Sr", "Sr", "Sr", "Mo", "Mo", "Mo", "O", "O", "O", "O", "O", "O", "O", "O", "O", "O", "O", "O", "Sr", "Sr", "Sr", "Mo", "Mo", "Mo", "O", "O", "O", "O", "O", "O", "O", "O", "O", "O", "O", "O", "Sr", "Sr", "Sr", "Mo", "Mo", "Mo", "O", "O", "O", "O", "O", "O", "Ru", "Ru", "Ru", "Ru", "Ru", "Ru", "Ru", "Ru", "Ru", "Ru", "Ru", "Ru", "Ru", "Ru", "Ru", "Ru", "Ru", "Ru", "Ru", "Ru", "Ru", "Ru", "Ru", "Ru", "Ru", "Ru", "Ru", "Ru", "Ru", "Ru", "Ru", "Ru", "Ru", "Ru", "Ru", "Ru", "Ru", "Ru", "Ru", "Ru", "Ru", "Ru", "Ru", "Ru", "Ru", "Ru", "Ru", "Ru", "Ru", "Ru", "Ru", "Ru", "Ru", "Ru", "Ru", "Ru"], "positions_angstrom": [[0.824, 3.875, 5.501], [0.824, 9.26, 5.501], [0.824, 14.645, 5.501], [4.562, 1.513, 5.5], [4.562, 6.898, 5.5], [4.562, 12.282, 5.5], [2.694, 5.385, 6.461], [2.694, 10.77, 6.461], [2.694, 0.0, 6.461], [0.002, 2.693, 6.497], [0.002, 8.078, 6.497], [0.002, 13.463, 6.497], [4.092, 3.539, 7.417], [4.092, 8.924, 7.417], [4.092, 14.309, 7.417], [1.297, 1.846, 7.415], [1.297, 7.231, 7.415], [1.297, 12.615, 7.415], [4.119, 0.786, 8.418], [4.119, 6.171, 8.418], [4.119, 11.555, 8.418], [1.269, 4.599, 8.419], [1.269, 9.984, 8.419], [1.269, 15.368, 8.419], [2.693, 2.692, 9.389], [2.693, 8.077, 9.389], [2.693, 13.461, 9.389], [0.001, 16.154, 9.388], [0.001, 5.384, 9.388], [0.001, 10.769, 9.388], [4.629, 4.112, 10.367], [4.629, 9.497, 10.367], [4.629, 14.882, 10.367], [0.756, 1.272, 10.367], [0.756, 6.657, 10.367], [0.756, 12.041, 10.367], [3.478, 1.281, 11.362], [3.45, 6.701, 11.397], [3.446, 12.059, 11.379], [1.957, 4.079, 11.407], [1.907, 9.479, 11.373], [1.928, 14.88, 11.37], [0.011, 2.71, 12.392], [-0.008, 8.075, 12.41], [-0.003, 13.464, 12.378], [2.701, 16.162, 12.321], [2.705, 5.393, 12.336], [2.678, 10.767, 12.32], [1.433, 0.788, 13.28], [1.427, 6.108, 13.324], [1.406, 11.497, 13.314], [3.996, 4.71, 13.332], [3.946, 10.0, 13.284], [3.971, 15.405, 13.3], [1.396, 3.37, 14.634], [1.319, 8.726, 14.512], [1.426, 14.271, 14.382], [4.004, 1.966, 14.392], [4.022, 7.491, 14.75], [3.959, 12.7, 14.452], [0.024, 0.042, 15.231], [0.034, 5.438, 15.302], [-0.037, 10.73, 15.253], [2.754, 2.606, 15.487], [2.639, 8.228, 15.596], [2.678, 13.504, 15.387], [2.096, 1.055, 16.192], [1.874, 6.716, 16.436], [1.738, 12.192, 16.196], [3.665, 3.995, 16.259], [3.205, 9.859, 16.192], [3.543, 14.874, 16.188], [5.006, 17.115, 18.362], [7.661, 17.116, 18.247], [6.525, 19.45, 18.336], [5.387, 21.712, 18.412], [9.276, 19.45, 18.194], [8.116, 21.756, 18.305], [6.956, 24.001, 18.174], [5.777, 26.303, 18.37], [9.72, 24.035, 18.333], [8.527, 26.31, 18.266], [7.304, 28.621, 18.232], [6.145, 30.964, 18.34], [10.047, 28.627, 18.339], [8.892, 30.958, 18.251], [6.347, 16.341, 20.37], [9.028, 16.337, 20.357], [7.9, 18.651, 20.36], [6.752, 20.954, 20.407], [5.204, 18.654, 20.387], [9.412, 20.941, 20.373], [8.279, 23.276, 20.356], [7.128, 25.573, 20.391], [5.593, 23.283, 20.414], [9.824, 25.576, 20.386], [8.664, 27.886, 20.35], [7.512, 30.192, 20.37], [5.974, 27.889, 20.375], [10.21, 30.191, 20.375], [5.04, 17.113, 22.508], [7.733, 17.113, 22.508], [6.579, 19.42, 22.508], [5.425, 21.728, 22.508], [9.271, 19.42, 22.508], [8.117, 21.728, 22.508], [6.964, 24.036, 22.508], [5.81, 26.344, 22.508], [9.656, 24.036, 22.508], [8.502, 26.344, 22.508], [7.348, 28.651, 22.508], [6.194, 30.959, 22.508], [10.04, 28.651, 22.508], [8.887, 30.959, 22.508], [6.322, 16.344, 24.636], [9.015, 16.344, 24.636], [7.861, 18.651, 24.636], [6.707, 20.959, 24.636], [5.169, 18.651, 24.636], [9.4, 20.959, 24.636], [8.246, 23.267, 24.636], [7.092, 25.574, 24.636], [5.553, 23.267, 24.636], [9.784, 25.574, 24.636], [8.63, 27.882, 24.636], [7.476, 30.19, 24.636], [5.938, 27.882, 24.636], [10.169, 30.19, 24.636]]}, "run_times": ["search of a film's placings with PET-MAD (128 atoms): 253 s on 16 vCPUs (AMD EPYC).", "r²SCAN+rVV10 relaxation of a slab, 5 runs (56 to 128 atoms): 41 to 954 s each on 16 vCPUs (AMD EPYC).", "r²SCAN+rVV10 levels of a slab (128 atoms): 122 s on 16 vCPUs (AMD EPYC)."]}